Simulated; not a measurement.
{"formula": "C4H10ClF2N", "space_group": "P2_1/c", "property": "band gap", "method": {"name": "HSE06, without phonons or spin–orbit coupling, but for the values that name the coupling", "program": "dft", "known_error": "In our tests on crystals of molecules or rare-gas atoms, HSE06's gap was 2 to 4.6 eV narrower than our G₀W₀'s and 3.8 narrower than one measured band gap, though 0.3 above one edge of absorption."}, "notes": ["HSE06's band edges were sought on its k-mesh, at points where the ground state's bands lie at or near their edges, and where its own levels pointed to a narrower gap. So a place that symmetry doesn't fix is usually taken from those bands, and is only rough.", "Coordinates of k are in the reciprocal axes of the conventional cell."], "values": {"band_gap_eV": 7.25, "gap_type": "indirect", "valence_top_at": "near k = (0.5, 0.25, 0)", "conduction_bottom_at": "Γ", "least_direct_gap_eV": 7.3, "least_direct_gap_at": "Γ", "band_gap_with_spin_orbit_eV": 7.24}, "structure": {"cell": {"a": 7.153, "b": 6.75, "c": 14.283, "beta": 115.79}, "sites": [["C", "4e", 0.0172, 0.2493, 0.4575], ["C", "4e", 0.2189, 0.1953, 0.4557], ["C", "4e", 0.4107, 0.2414, 0.2465], ["C", "4e", 0.4183, 0.1996, 0.3513], ["H", "4e", 0.0292, 0.2422, 0.5361], ["H", "4e", 0.0368, 0.6047, 0.5761], ["H", "4e", 0.0934, 0.1799, 0.2927], ["H", "4e", 0.1939, 0.0999, 0.8436], ["H", "4e", 0.2482, 0.0367, 0.4682], ["H", "4e", 0.3461, 0.2218, 0.0156], ["H", "4e", 0.3296, 0.1203, 0.7137], ["H", "4e", 0.4523, 0.0437, 0.3714], ["H", "4e", 0.4339, 0.7565, 0.7496], ["H", "4e", 0.4629, 0.709, 0.5894], ["N", "4e", 0.2173, 0.2539, 0.854], ["Cl", "4e", 0.2052, 0.7003, 0.3558], ["F", "4e", 0.1364, 0.612, 0.1032], ["F", "4e", 0.3001, 0.0884, 0.1772]], "relaxed_in": "r²SCAN+rVV10", "starting_structure": "a measured one from the Crystallography Open Database"}, "ground_state": {"method": "r²SCAN+rVV10", "program": "dft", "energy_above_hull_meV_per_atom": 156, "band_gap_eV": 6.26, "magnetic_order": "none"}, "notes_on_the_results": {"notes": ["The gap with spin–orbit coupling is HSE06's, less the 0.01 eV that the coupling takes from the gap in r²SCAN on this structure.", "The remaining notes are on the crystal's structure and ground state.", "Its volume ends 7% smaller than in the measured structure from which it began. The calculation leaves out thermal and zero-point expansion."]}, "run_times": {"this_property": ["HSE06 single point with band energies (72 atoms, 8 k-points, bands at 5 k-points): 58 s on 16 vCPUs (Intel Xeon).", "r²SCAN single point, 2 runs (72 atoms): 10 s (64 k-points) and 11 s (18 k-points) on 16 vCPUs.", "r²SCAN single point with band energies, 2 runs (72 atoms, 18 k-points): 15 s (bands at 13 k-points) and 38 s (bands at 69 k-points) on 16 vCPUs (Intel Xeon).", "r²SCAN+SOC single point with band energies (72 atoms, 18 k-points, with a search for the band edges over many further k-points): 38 s on 16 vCPUs (Intel Xeon).", "Together these used 45 vCPU-minutes.", "Of these, the runs added for a study of the band edges with spin–orbit coupling (methods run: r²SCAN, r²SCAN+SOC) used 30 vCPU-minutes.", "A calculation may also rest on runs that weren't added for it."]}}